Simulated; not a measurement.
{"formula": "CdIn2Te4", "space_group": "I-42m", "property": "spin–orbit splittings at the band edges", "method": {"name": "r²SCAN with spin–orbit coupling", "program": "dft", "known_error": "In our tests on 11 semiconductors with no atom heavier than tellurium, r²SCAN's split-off energies were typically 5% under the measured ones (in Carrier and Wei, arXiv:cond-mat/0403409), while its gaps are usually too narrow, and its spin splittings have had only one test against measurement (Sakano et al., arXiv:1205.3005)."}, "notes": ["The bands, and so the gap, were made self-consistent with spin–orbit coupling, with no atom moved.", "The remaining notes are on the crystal's structure and ground state.", "Without spin–orbit coupling, a narrow gap in r²SCAN+rVV10 of a compound of Sb, Te, Hg or Tl can be too wide as well as too narrow.", "With spin–orbit coupling a gap in r²SCAN+rVV10 is usually too narrow, so it needn't be nearer the real one than the gap without."], "structure": {"cell": {"a": 6.234, "c": 12.651}, "sites": [["Cd", "2a", 0, 0, 0], ["In", "4d", 0, 0.5, 0.25], ["Te", "8i", 0.2228, 0.2228, 0.3866]], "relaxed_in": "r²SCAN+rVV10", "starting_structure": "a calculated one from the Alexandria database"}, "values": {"r²SCAN_gap_without_the_coupling_eV": 1.04, "r²SCAN_gap_with_the_coupling_eV": 0.79, "valence_top_at": "Γ", "conduction_bottom_at": "Γ", "valence_split_off_energy_eV": 0.79, "valence_spin_splitting_meV": 0, "valence_spin_splitting_coefficient_α_eV_Å": 0.12, "conduction_spin_splitting_meV": 0, "conduction_spin_splitting_coefficient_α_eV_Å": 0.22}, "measured": ["Measured on CdIn2Te4 (I-4): band gap 1.26 eV.", "Measured on CdIn2Te4 (I-4): band gap 1.15 eV (indirect)."], "ground_state": {"method": "r²SCAN+rVV10", "program": "dft", "energy_above_hull_meV_per_atom": 0, "magnetic_order": "none"}, "notes_on_the_results": {"notes": ["Without the coupling, the valence edge at Γ has three levels within 252 meV. With it, the second pair of levels there lies 149 meV lower than the first, and the third 896 meV lower. That fits one threefold level which the crystal field has split, with a split-off energy of 792 meV, though the levels' orbitals weren't examined.", "Without the coupling, the conduction edge isn't a threefold level that lies clear of the other bands, so it gets no split-off energy.", "Spins at the valence edge: the band's two branches lie within 1 meV of each other. Near Γ they part by 2αk, with a linear coefficient α of 0.12 eV Å across [0 0 1] and next to nothing along it. The two branches carry next to no spin.", "Spins at the conduction edge: the band's two branches lie within 1 meV of each other. Near Γ they part by 2αk, with a linear coefficient α of 0.22 eV Å across [0 0 1] and next to nothing along it. The spins turn the opposite way to k as k goes round the point, in Dresselhaus's pattern. Their component along any one axis makes up at most 50% of their squared length, with each direction of k weighted by its splitting squared. Rashba's pattern makes up 0% of the spins' squared length, with the same weights."]}, "run_times": {"this_property": ["r²SCAN single point, 2 runs (7 atoms): 11 s (147 k-points) and 12 s (36 k-points) on 4 vCPUs (Intel Xeon).", "r²SCAN single point with band energies, 2 runs (7 atoms, 36 k-points): 15 s (bands at 10 k-points) and 25 s (bands at 39 k-points) on 4 vCPUs (Intel Xeon).", "r²SCAN+SOC single point with band energies (7 atoms, 36 k-points, with a search for the band edges over many further k-points): 40 s on 16 vCPUs (Intel Xeon).", "Together these used 15 vCPU-minutes."]}}